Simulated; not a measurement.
{"formula": "BaRu2Al9", "space_group": "P6/mmm", "property": "relaxed structure and formation energy", "method": {"name": "r²SCAN", "program": "dft", "known_error": "On alloys and other crystals with few anions or none in our tests, it missed measured formation enthalpies by 0.05 eV per atom and volumes by 1.5% on average. Its competing phases and elements may have used any of our builds. Put on one zero, their energies agreed within 0.13 meV per atom in nine of ten, but about one magnetic run in fifty ended in another state."}, "notes": ["A learned potential took the relaxation's first steps, and DFT finished it. No distortion of lower symmetry was looked for, except any that an order of spins or orbitals brings, so the crystal may be unstable against one.", "The hull is built from a list of measured and predicted phases of these elements, in the same method. Most of those were relaxed by a learned potential and then loosely by DFT, which in a few left the potential's cell as it was.", "In our tests the cohesive energies of 22 transition metals missed by 0.4 eV per atom on average, and a compound carries its elements' errors in proportion.", "The states at the Fermi level are averaged over about 0.1 eV.", "A label such as Al1 counts that element's sites, in the structure's order.", "The formation energy is relative to bcc Ba, hcp Ru and fcc Al.", "Our list of phases has no other structure of this formula, so none was compared."], "values": {"formation_energy_eV_per_atom": -0.472, "energy_above_hull_meV_per_atom": 36, "cohesive_energy_eV_per_atom": 4.39, "band_gap_eV": 0.0, "states_at_fermi_level_per_eV_per_atom": 0.39, "unenhanced_sommerfeld_coefficient_mJ_per_K2_per_mol_of_atoms": 0.93, "density_g_per_cm3": 4.17, "volume_Å3_per_atom": 19.32, "magnetic_order": "none", "dimensions_of_bonding": 3, "is_polar": false, "nearest_neighbours_Å": {"Ru–Al": 2.36, "Ba–Al": 3.64}, "neighbours": {"Ba": "12 Al at 3.64 Å and 2 Ba at 4.02 Å", "Ru": "9 Al (3 at 2.36 and 6 at 2.62 Å)", "Al1": "2 Ru at 2.36 Å (180° apart) and 8 Al at 2.91 Å", "Al2": "2 Ru at 2.62 Å (100° apart), 8 Al (6 at 2.91 and 2 at 3.03 Å) and 2 Ba at 3.64 Å"}, "lowest_mixture_of_other_formulas": [{"formula": "BaAl4", "space_group": "I4/mmm", "share_of_atoms": 0.417, "formation_energy_eV_per_atom": -0.28, "structure_is_from": "the Materials Project"}, {"formula": "RuAl2", "space_group": "Fddd", "share_of_atoms": 0.3, "formation_energy_eV_per_atom": -0.769, "structure_is_from": "the Materials Project"}, {"formula": "Ru4Al13", "space_group": "C2/m", "share_of_atoms": 0.283, "formation_energy_eV_per_atom": -0.57}], "energy_above_that_mixture_meV_per_atom": 36}, "structure": {"cell": {"a": 8.163, "c": 4.018}, "sites": [["Ba", "1a", 0, 0, 0], ["Ru", "2c", "1/3", "2/3", 0], ["Al", "3f", 0.5, 0, 0], ["Al", "6m", 0.2144, 0.4288, 0.5]], "relaxed_in": "r²SCAN", "before_relaxation": {"source": "a calculated one from the Alexandria database", "space_group": "P6/mmm", "cell": {"a": 8.206, "c": 4.026}, "sites": [["Ba", "1a", 0, 0, 0], ["Ru", "2c", "1/3", "2/3", 0], ["Al", "3f", 0.5, 0, 0], ["Al", "6m", 0.2132, 0.4264, 0.5]]}}, "notes_on_the_results": {"notes": ["The relaxed crystal is itself among the listed phases, one built by analogy with a form of BaFe₂Al₉.", "No lower state came from starting with parallel or opposed spins."]}, "run_times": {"relaxation_and_ground_state": ["The learned potential PET-MAD, first guess at the structure, which DFT may not use (12 atoms): 11 s on 4 vCPUs (AMD EPYC).", "r²SCAN single point, 8 runs (12 atoms): from 7 s (225 k-points, light settings) to 17 s (225 k-points, spin-polarised, light settings) on 4 vCPUs (AMD EPYC), summing to 94 s.", "r²SCAN single point, 3 runs (24 atoms, spin-polarised, light settings): from 9 s (5×5×5 k-mesh) to 18 s (162 k-points) on 16 vCPUs (AMD EPYC), summing to 36 s.", "r²SCAN relaxation (12 atoms, 225 k-points, 5 steps): 9 s on 16 vCPUs (AMD EPYC).", "r²SCAN single point with band energies (12 atoms, 250 k-points, bands at 98 k-points): 8 s on 16 vCPUs (AMD EPYC).", "Together these used 21 vCPU-minutes."]}}